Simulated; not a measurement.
{"material": "amorphous SiO₂/largely crystalline HfO₂ with an oxide layer of 50% B and 50% Mo", "family": "dipole layers between amorphous silica and largely crystalline hafnia", "design": {"dopant": "Mo", "codopant": "B", "share": 50}, "added_cations_1e14_per_cm2": {"B": 3.63, "Mo": 3.63}, "method": "Learned potentials made this structure. NEP89 quenched the two films, and PET-MAD relaxed them, and then, with every mass set to 25 u, melted the middle of the stack at 5000 K, held it at 3200 K for 4.5 ps, cooled it to 1400 K in 9 ps and then to 100 K, and relaxed it. r²SCAN at 500 eV (PAW, Γ point, dipole correction) then relaxed it for up to 12 steps, towards 0.12 eV/Å. Atoms tagged 0 stayed where the potentials put them, and those tagged 2 moved as one body. The undoped stacks' and crystalline oxides' values were calculated beforehand in the DFT code, with the same PAW files. A threshold shift is the vacuum step of a blank, which is the same stack with a layer of HfO₂, less this stack's.", "check_against_measurements": "This method missed its check: for six elements, differences between mean shifts were 0.32 V off, where 0.25 was allowed and predicting no change gives 0.44. That supports a large change's direction, and not its size. The other quantities are unchecked. No measured shift was compared for B. No measured shift was compared for Mo.", "limits": "There is no silicon channel, gate metal or fixed charge, and the layer was put at the interface by hand. The potentials have no explicit long-range electrostatics. PET-MAD's energies favour large dipoles more than r²SCAN's do, so it probably exaggerates differences between layers. The slab's free faces can set its gap. The melt's height is fixed by an assumed volume for each oxide, which the added thickness mostly repeats.", "note": "This is one small glass. Its step scatters from glass to glass by 0.6 to 1.2 V, depending on the layer, so only the mean of many is a prediction. A state's shares are as the DFT code divides it among the atoms, and another division would give other shares.", "zero_of_the_shifts": "The blank only adds HfO₂ to HfO₂, which should shift nothing, yet its vacuum step lies 0.26 ± 0.05 V from that of the stack with no layer, for an unknown cause. So the zero of these shifts is unsure by about that much, and those from the blank were mostly more negative than the measured ones. This layer's mean shift is negative from the blank and positive from the stack with no layer, so the calculation doesn't show which way it moves a threshold.", "threshold_shift_of_all_cells_V": {"mean": -0.224, "standard_error": 0.072, "cells": 122, "mean_from_the_stack_with_no_layer": 0.048}, "r2SCAN": {"vacuum_step_hafnia_less_silica_eV": 0.277, "slab_gap_eV": 1.52, "highest_filled_state_shares": {"O": 0.94, "Si": 0.0, "Hf": 0.06, "B": 0.0, "Mo": 0.0}, "lowest_empty_state_shares": {"O": 0.41, "Si": 0.02, "Hf": 0.02, "B": 0.0, "Mo": 0.55}, "threshold_shift_V": -1.011, "largest_force_left_eV_per_angstrom": 0.09, "dopants": {"B": {"effective_coordination_number": 2.94, "oxygen_bond_angstrom": 1.367, "share_of_its_oxygens_on_Si": 0.18, "share_of_its_oxygens_on_Hf": 0.55}, "Mo": {"effective_coordination_number": 3.78, "oxygen_bond_angstrom": 1.78, "share_of_its_oxygens_on_Si": 0.18, "share_of_its_oxygens_on_Hf": 0.47}}, "Si_O_Si_bridges": 45, "oxygens_on_one_Si": 6, "O_O_bonds": 0}, "structure_from_the_learned_potentials": {"cell_angstrom": [10.5, 10.5, 30.0], "elements": "O O Si O O O O O O O Si O O O Si Si O O Si Si O O Si Si O O Si O Si Si O Si Si Si Si Si O Si Si O Si O Si O O O O O Si O O O O O O Si O O O O O O O Si O O Si O O O O O O Hf Hf Hf O O O Hf O O O O O Hf O O O Hf Hf Hf O O O Hf O O O O O Hf O O O O O O O Hf O O O O Hf O Hf O O Hf Hf O O O Hf O O O O O Hf O Hf Hf Hf Hf O Hf O O O Hf O Hf O B O O Mo O O O Mo O O B Mo O O O O B O O O O Mo B O O", "tags": "10100010110100101111011010000011100011111111101011110000100000100001011122112221211122111112122221211212212122121111121221112222222111121112222111111111111111111111111111", "positions_angstrom": [[8.452, 9.155, 10.103], [10.096, 2.97, 6.249], [1.292, 9.575, 11.446], [10.276, 7.886, 8.372], [8.275, 9.634, 7.729], [0.673, 5.413, 7.491], [8.11, 3.893, 10.65], [6.567, 9.819, 5.584], [1.093, 6.36, 9.961], [1.224, 0.542, 12.07], [7.968, 6.648, 6.598], [6.478, 5.816, 13.058], [10.433, 0.871, 7.794], [6.603, 4.826, 8.59], [6.787, 7.116, 12.102], [10.237, 1.318, 6.239], [2.188, 4.257, 14.794], [6.172, 3.791, 16.525], [8.232, 0.139, 10.764], [2.253, 5.556, 10.744], [8.426, 7.992, 5.742], [2.784, 2.497, 11.362], [5.546, 4.555, 12.645], [3.906, 7.888, 8.148], [3.529, 6.499, 11.043], [9.047, 0.356, 5.614], [1.273, 0.52, 8.624], [5.052, 3.951, 6.768], [8.095, 9.594, 6.116], [8.754, 8.41, 8.681], [5.595, 4.4, 11.018], [3.999, 8.04, 11.111], [3.02, 2.816, 9.752], [2.573, 0.771, 6.085], [4.541, 2.48, 7.219], [5.128, 10.182, 6.249], [2.75, 8.902, 11.705], [1.287, 2.138, 11.976], [9.204, 9.06, 13.007], [8.042, 7.967, 12.644], [6.908, 4.901, 10.171], [7.198, 6.427, 10.672], [2.613, 5.292, 13.602], [2.74, 4.403, 9.708], [1.734, 5.104, 12.227], [2.347, 10.496, 7.52], [6.646, 0.601, 11.047], [4.578, 6.407, 7.999], [9.329, 2.964, 10.096], [0.1, 2.889, 11.128], [5.984, 8.272, 15.026], [8.836, 1.406, 9.97], [7.896, 7.128, 8.167], [5.435, 1.147, 6.931], [3.135, 2.264, 6.423], [9.962, 4.317, 7.211], [8.86, 10.48, 12.244], [4.354, 2.448, 8.826], [2.32, 7.533, 7.909], [6.473, 6.124, 6.241], [8.878, 5.3, 6.488], [1.109, 0.936, 5.404], [4.202, 8.547, 9.592], [0.96, 6.769, 8.384], [9.624, 3.639, 8.658], [4.681, 8.892, 7.134], [5.628, 5.337, 7.392], [1.798, 1.951, 9.14], [3.78, 10.468, 5.325], [0.154, 8.702, 12.272], [1.003, 2.433, 13.566], [1.075, 9.916, 9.828], [5.865, 5.7, 22.664], [7.12, 2.198, 24.246], [8.706, 0.593, 19.175], [5.79, 1.995, 20.493], [8.588, 5.702, 22.851], [5.866, 2.198, 22.664], [5.828, 0.449, 24.62], [6.448, 9.401, 20.732], [5.826, 7.455, 24.62], [1.983, 0.58, 20.451], [3.901, 7.859, 17.07], [4.35, 0.729, 12.748], [0.573, 3.95, 24.612], [9.704, 7.45, 23.139], [9.165, 7.444, 17.419], [10.041, 7.645, 21.035], [8.121, 9.169, 19.492], [3.712, 7.42, 19.068], [10.196, 9.185, 16.742], [7.122, 9.197, 24.246], [7.408, 0.784, 20.841], [3.34, 2.201, 22.86], [5.868, 9.195, 22.662], [9.703, 3.95, 23.138], [0.574, 0.45, 24.613], [8.598, 10.46, 17.01], [8.59, 9.199, 22.852], [10.131, 2.163, 18.89], [0.625, 0.615, 15.895], [4.452, 7.453, 23.15], [9.066, 9.252, 14.641], [8.27, 7.448, 24.669], [3.015, 3.95, 24.672], [4.72, 5.835, 15.582], [5.827, 3.952, 24.621], [1.918, 3.835, 20.701], [8.267, 3.95, 24.664], [1.865, 9.199, 24.246], [9.728, 3.692, 20.983], [0.573, 7.45, 24.613], [7.157, 7.447, 20.894], [0.095, 9.62, 18.63], [5.933, 5.789, 20.462], [5.204, 3.921, 20.934], [0.835, 2.228, 20.595], [0.616, 5.694, 22.656], [10.366, 5.733, 19.293], [1.866, 5.698, 24.244], [7.122, 5.7, 24.245], [2.803, 5.709, 19.115], [4.808, 0.441, 21.086], [7.57, 2.59, 18.713], [9.703, 0.451, 23.14], [3.338, 9.203, 22.86], [3.014, 0.451, 24.675], [3.338, 5.702, 22.858], [0.613, 2.198, 22.658], [8.269, 0.449, 24.667], [4.454, 0.451, 23.151], [1.128, 8.159, 15.806], [9.205, 4.059, 19.008], [0.909, 9.466, 20.538], [8.768, 7.214, 19.632], [4.454, 3.952, 23.149], [4.579, 7.256, 20.999], [7.174, 9.873, 15.644], [6.367, 0.454, 18.681], [0.615, 9.195, 22.658], [8.586, 2.199, 22.852], [1.867, 2.2, 24.244], [3.012, 7.45, 24.673], [1.417, 5.747, 20.493], [5.065, 9.126, 19.235], [5.843, 9.744, 18.304], [7.243, 6.456, 16.486], [6.809, 0.346, 13.817], [5.453, 7.113, 16.391], [5.433, 8.047, 11.899], [6.286, 9.054, 17.252], [4.077, 4.807, 13.183], [6.15, 2.378, 17.428], [2.063, 7.867, 20.241], [6.055, 3.049, 13.123], [8.491, 6.24, 16.969], [1.462, 2.044, 15.337], [4.791, 2.488, 18.556], [9.911, 0.436, 20.947], [6.15, 1.09, 16.138], [8.97, 5.004, 17.189], [1.509, 4.599, 15.954], [5.462, 6.409, 18.56], [1.307, 5.875, 16.297], [1.024, 3.449, 16.561], [7.788, 5.339, 19.703], [5.927, 1.253, 12.643], [1.62, 6.966, 15.466], [2.303, 6.74, 14.267], [3.084, 1.662, 15.462]]}, "structure_after_r2SCAN": {"cell_angstrom": [10.5, 10.5, 30.0], "elements": "O O Si O O O O O O O Si O O O Si Si O O Si Si O O Si Si O O Si O Si Si O Si Si Si Si Si O Si Si O Si O Si O O O O O Si O O O O O O Si O O O O O O O Si O O Si O O O O O O Hf Hf Hf O O O Hf O O O O O Hf O O O Hf Hf Hf O O O Hf O O O O O Hf O O O O O O O Hf O O O O Hf O Hf O O Hf Hf O O O Hf O O O O O Hf O Hf Hf Hf Hf O Hf O O O Hf O Hf O B O O Mo O O O Mo O O B Mo O O O O B O O O O Mo B O O", "tags": "10100010110100101111011010000011100011111111101011110000100000100001011122112221211122111112122221211212212122121111121221112222222111121112222111111111111111111111111111", "positions_angstrom": [[8.455, 9.163, 10.085], [10.096, 2.97, 6.249], [1.34, 9.598, 11.429], [10.276, 7.886, 8.372], [8.275, 9.634, 7.729], [0.673, 5.413, 7.491], [8.132, 3.902, 10.645], [6.567, 9.819, 5.584], [1.099, 6.357, 9.953], [1.231, 0.565, 12.051], [7.968, 6.648, 6.598], [6.538, 5.795, 13.03], [10.433, 0.871, 7.794], [6.603, 4.826, 8.59], [6.826, 7.114, 12.099], [10.237, 1.318, 6.239], [2.21, 4.394, 14.757], [6.645, 3.887, 16.291], [8.248, 0.156, 10.727], [2.282, 5.569, 10.716], [8.426, 7.992, 5.742], [2.801, 2.513, 11.336], [5.617, 4.52, 12.64], [3.906, 7.888, 8.148], [3.557, 6.514, 11.0], [9.047, 0.356, 5.614], [1.273, 0.52, 8.624], [5.052, 3.951, 6.768], [8.095, 9.594, 6.116], [8.754, 8.41, 8.681], [5.62, 4.386, 11.007], [4.036, 8.051, 11.104], [3.016, 2.823, 9.736], [2.573, 0.771, 6.085], [4.541, 2.48, 7.219], [5.128, 10.182, 6.249], [2.8, 8.935, 11.681], [1.318, 2.162, 11.986], [9.267, 9.055, 12.927], [8.105, 7.957, 12.589], [6.923, 4.902, 10.169], [7.211, 6.429, 10.653], [2.712, 5.349, 13.54], [2.749, 4.413, 9.674], [1.794, 5.121, 12.199], [2.347, 10.496, 7.52], [6.668, 0.626, 10.951], [4.578, 6.407, 7.999], [9.352, 2.974, 10.105], [0.12, 2.914, 11.139], [6.229, 8.337, 14.916], [8.89, 1.415, 9.954], [7.896, 7.128, 8.167], [5.435, 1.147, 6.931], [3.135, 2.264, 6.423], [9.962, 4.317, 7.211], [8.884, 10.485, 12.196], [4.354, 2.448, 8.826], [2.32, 7.533, 7.909], [6.473, 6.124, 6.241], [8.878, 5.3, 6.488], [1.109, 0.936, 5.404], [4.23, 8.555, 9.579], [0.96, 6.769, 8.384], [9.624, 3.639, 8.658], [4.681, 8.892, 7.134], [5.628, 5.337, 7.392], [1.794, 1.963, 9.116], [3.78, 10.468, 5.325], [0.198, 8.693, 12.181], [1.132, 2.502, 13.563], [1.104, 9.919, 9.813], [6.282, 5.866, 22.497], [7.537, 2.364, 24.078], [9.078, 0.753, 19.037], [6.169, 2.168, 20.322], [9.005, 5.869, 22.683], [6.283, 2.365, 22.496], [6.245, 0.616, 24.453], [6.815, 9.558, 20.567], [6.243, 7.621, 24.452], [2.363, 0.727, 20.241], [4.178, 7.987, 16.938], [4.335, 0.748, 12.604], [0.99, 4.117, 24.444], [10.121, 7.617, 22.971], [9.46, 7.578, 17.251], [10.425, 7.794, 20.863], [8.477, 9.328, 19.32], [4.051, 7.57, 18.944], [10.467, 9.299, 16.637], [7.539, 9.363, 24.078], [7.787, 0.946, 20.66], [3.757, 2.368, 22.692], [6.286, 9.362, 22.495], [10.12, 4.117, 22.97], [0.991, 0.616, 24.445], [8.896, 10.584, 16.862], [9.007, 9.366, 22.684], [10.501, 2.301, 18.736], [0.872, 0.825, 15.891], [4.869, 7.62, 22.982], [9.234, 9.287, 14.536], [8.687, 7.615, 24.501], [3.432, 4.117, 24.504], [4.974, 5.896, 15.514], [6.244, 4.119, 24.453], [2.312, 3.984, 20.529], [8.684, 4.117, 24.497], [2.282, 9.366, 24.078], [10.141, 3.888, 20.795], [0.99, 7.617, 24.445], [7.549, 7.599, 20.728], [0.456, 9.714, 18.479], [6.331, 5.946, 20.306], [5.601, 4.092, 20.77], [1.233, 2.382, 20.428], [1.033, 5.861, 22.488], [10.742, 5.898, 19.087], [2.283, 5.865, 24.077], [7.539, 5.867, 24.078], [3.16, 5.861, 18.965], [5.202, 0.617, 20.913], [7.951, 2.721, 18.545], [10.12, 0.618, 22.972], [3.755, 9.369, 22.692], [3.431, 0.618, 24.507], [3.756, 5.868, 22.691], [1.03, 2.365, 22.49], [8.686, 0.616, 24.5], [4.871, 0.618, 22.984], [1.409, 8.371, 15.592], [9.604, 4.221, 18.82], [1.296, 9.619, 20.392], [9.144, 7.377, 19.471], [4.872, 4.119, 22.981], [4.983, 7.409, 20.834], [7.414, 9.96, 15.549], [6.67, 0.611, 18.509], [1.032, 9.362, 22.49], [9.003, 2.366, 22.684], [2.284, 2.366, 24.076], [3.429, 7.617, 24.506], [1.759, 5.885, 20.335], [5.374, 9.291, 19.111], [6.142, 9.9, 18.171], [7.544, 6.572, 16.322], [6.774, 0.246, 13.677], [5.72, 7.19, 16.296], [5.468, 8.039, 11.885], [6.577, 9.158, 17.147], [4.139, 4.747, 13.159], [6.552, 2.516, 17.253], [2.442, 8.01, 20.133], [6.135, 3.013, 13.081], [8.787, 6.364, 16.8], [1.671, 2.271, 15.351], [5.195, 2.721, 18.354], [10.303, 0.592, 20.784], [6.469, 1.209, 15.964], [9.316, 5.144, 16.988], [1.692, 4.814, 15.985], [5.807, 6.569, 18.378], [1.606, 6.118, 16.271], [1.284, 3.672, 16.648], [8.161, 5.492, 19.495], [5.931, 1.231, 12.56], [1.88, 7.151, 15.348], [2.516, 6.834, 14.136], [3.298, 1.893, 15.399]]}, "run_times": ["melt and quench of 2 cells with the learned potential PET-MAD, 64 runs (170 atoms): 2,168 to 5,358 s each on 4 vCPUs (AMD EPYC, Intel Xeon).", "r²SCAN relaxation, 128 runs (170 atoms): 112 to 1,341 s each on 16 vCPUs (AMD EPYC, Intel Xeon).", "HSE06 single point, 4 runs (170 atoms): 652 to 922 s each on 16 vCPUs (AMD EPYC, Intel Xeon)."]}